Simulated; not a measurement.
{"formula": "MgZrAuIn", "space_group": "Pmmm", "property": "plasma frequency and Fermi velocity", "method": {"name": "r²SCAN", "program": "The DFT code and BoltzTraP2 26.3.1", "known_error": "In our tests on 28 metals, its plasma frequencies missed the measured ones by 13% in the median and were mostly too high, most of all in the magnets Fe and FeSn, at 1.7 and 2.6 times the measured."}, "notes": ["BoltzTraP2 interpolated the bands from 425 irreducible k-points. The sums over the Fermi surface are at 300 K, without spin–orbit coupling. The plasma frequency is Drude's, unscreened. All electrons are taken to have one mean free path λ, which isn't calculated. Correlations that make electrons heavier are left out."], "values": {"plasma_frequency_eV": 4.55, "rms_fermi_velocity_1e5_m_per_s": 5.53, "resistivity_times_mean_free_path_1e-16_ohm_m2": 14.1, "lowest_plasma_frequency_eV": 4.19, "highest_plasma_frequency_eV": 5.19, "resistivity_times_mean_free_path_along_best_axis_1e-16_ohm_m2": 10.7, "resistivity_times_mean_free_path_along_worst_axis_1e-16_ohm_m2": 17.4}, "structure": {"cell": {"a": 4.062, "b": 4.39, "c": 4.508}, "sites": [["Mg", "1a", 0, 0, 0], ["Zr", "1g", 0, 0.5, 0.5], ["Au", "1f", 0.5, 0.5, 0], ["In", "1d", 0.5, 0, 0.5]], "relaxed_in": "r²SCAN", "starting_structure": "a calculated one from the Alexandria database"}, "ground_state": {"method": "r²SCAN", "program": "dft", "energy_above_hull_meV_per_atom": 98, "magnetic_order": "none"}, "notes_on_the_results": {"notes": ["The plasma frequency is 5.19 eV along a, 4.21 along c and 4.19 along b, with a root mean square of 4.55. On their own k-mesh, these sums have 0.52 states per eV and atom at the Fermi level.", "The resistivity times λ is 10.7 × 10⁻¹⁶ Ω m² along a, 16.2 along b and 17.4 along c, with a harmonic mean of 14.1."]}, "run_times": {"this_property": ["r²SCAN single point with band energies, 3 runs (4 atoms, 560 k-points): from 9 s (bands at 164 k-points) to 14 s (bands at 320 k-points) on 4 vCPUs (AMD EPYC), summing to 35 s.", "BoltzTraP2, band interpolation and Boltzmann transport, 2 runs (4 atoms, 5 bands): 8 s (164 irreducible k-points) and 9 s (425 irreducible k-points) on 4 vCPUs (AMD EPYC).", "Together these used 3.5 vCPU-minutes."]}}